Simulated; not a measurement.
{"formula": "Co(VO)2(PO4)2·4H2O", "space_group": "P-1", "property": "orbital make-up of the electronic states", "method": {"name": "r²SCAN+U (U = 2.3 eV on Co and 1 eV on V), with Löwdin's projections of the states", "program": "our DFT code", "known_error": "In our tests on eleven compounds of Cr to Ni, VASP's U, which acts on other orbitals than our DFT code's, gave the d states 1 to 9 points more of the valence edge, in one made the lowest empty state another band's, and moved the d states' centre up by up to 0.4 eV and the anion's p down by up to 0.6 in the five where those were compared, while another choice of orbitals often changes a share by 10 to 60% of itself."}, "notes": ["Our DFT code projects the states on free atoms' orbitals, made orthogonal by Löwdin's method, and our own script averages over energy, so counts and shares are approximate.", "A shell's centre is the mean energy of the middle 80% of its filled states, over all its element's atoms, and its marks are the means around their 10% and 90% points. Its count includes its share of the bonds, so a formally empty shell has one too.", "What a shell has below the lowest energy that is counted, as in the 2s bands of N, O and F, is left out, so its count can be short.", "Energies are from the valence-band top, and states are counted down to −12 eV. A shell may have gaps between its marks, so its centre is a mean and needn't be a level. Weight in a distant band can pull a mark far out, and the centre too.", "The U lowers the filled states of the shell that it acts on and raises the empty ones, so these figures depend on its size.", "The shares of the highest filled and the lowest empty state are means over any states that are degenerate with them. Those within 0.3 eV can differ, since a flatter band nearby can outweigh that state.", "The rest of the states lies in shells that aren't named, such as most elements' outer s, or in no orbital, as between the atoms. Most metals' empty p shells aren't projected on, so their neighbours' counts and shares take in part of that weight.", "The remaining notes are on the crystal's structure and ground state.", "The crystal's structure is within 0.1 Å of space group I4/m.", "In our tests on oxides, the gap in r²SCAN with a U missed measured ones by 0.5 eV on average, and was about as often too wide as too narrow.", "r²SCAN+U can choose the wrong magnetic order, or give one to a crystal that really has none.", "With a U, an order of the d orbitals can distort a crystal far more than it really does."], "caution": "The crystal's structure or ground state is in some doubt; see the notes after the results.", "values": {"filled_shells": {"Co 3d": {"electrons_per_atom": 7.1, "centre_eV": -2.77, "lower_mark_eV": -5.9, "upper_mark_eV": -0.9}, "V 3d": {"electrons_per_atom": 3.0, "centre_eV": -3.43, "lower_mark_eV": -6.6, "upper_mark_eV": 0.0}, "H 1s": {"electrons_per_atom": 0.4, "centre_eV": -8.19, "lower_mark_eV": -9.1, "upper_mark_eV": -5.2}, "P 3p": {"electrons_per_atom": 1.0, "centre_eV": -6.43, "lower_mark_eV": -7.5, "upper_mark_eV": -3.9}, "O 2p": {"electrons_per_atom": 5.0, "centre_eV": -4.4, "lower_mark_eV": -8.0, "upper_mark_eV": -2.1}}, "shares_within_0.3_eV_of_the_valence_band_top_percent": {"V 3d": 72, "O 2p": 25, "P 3p": 1, "the rest": 2}, "shares_within_0.3_eV_of_the_conduction_band_bottom_percent": {"V 3d": 71, "O 2p": 24, "the rest": 4}, "shares_of_the_highest_filled_state_percent": {"V 3d": 68, "O 2p": 29, "P 3p": 1, "the rest": 1}, "shares_of_the_lowest_empty_state_percent": {"V 3d": 71, "O 2p": 22, "H 1s": 1, "the rest": 6}}, "structure": {"cell": {"a": 6.252, "b": 6.252, "c": 7.977, "alpha": 112.9, "beta": 112.57, "gamma": 90.01}, "sites": [["Co", "1a", 0, 0, 0], ["V", "2i", 0.2756, 0.2764, 0.5533], ["H", "2i", 0.1179, 0.3042, 0.885], ["H", "2i", 0.2428, 0.4178, 0.1232], ["H", "2i", 0.2983, 0.7601, 0.8815], ["H", "2i", 0.4193, 0.8827, 0.1199], ["P", "2i", 0.2501, 0.7498, 0.5001], ["O", "2i", 0.0137, 0.2968, 0.6372], ["O", "2i", 0.1581, 0.1575, 0.3138], ["O", "2i", 0.1917, 0.2702, 0.002], ["O", "2i", 0.2698, 0.8097, 0.0023], ["O", "2i", 0.2952, 0.6211, 0.6372], ["O", "2i", 0.3387, 0.0147, 0.6367], ["O", "2i", 0.3806, 0.6598, 0.3637]], "relaxed_in": "r²SCAN+U (U = 2.3 eV on Co and 1 eV on V)", "starting_structure": "a measured one from the Crystallography Open Database"}, "ground_state": {"method": "r²SCAN+U", "program": "our DFT code", "energy_above_hull_meV_per_atom": 0, "magnetic_order": "antiferromagnetic", "kind_of_order_is_decided_in_this_method": false}, "notes_on_the_results": {"notes": ["The remaining notes are on the crystal's structure and ground state.", "The crystal's relaxation began in space group I4/m with 27 atoms in the primitive cell, and didn't keep that symmetry.", "The magnetic order is undecided, since the lowest states are too close to rank with confidence.", "The gap depends on the order: in r²SCAN+U and on the same k-points, another state, with a net moment of 5.0 μB per formula unit, has a gap that is 0.21 eV narrower.", "The electrons with a U may settle in several states, and this is the lowest that a search found in this cell."]}, "run_times": {"this_property": ["Our DFT code, r²SCAN+U single point with density of states (54 atoms, 48 k-points, 448-point k-mesh for the density of states, spin-polarised): 6.5 min on 16 vCPUs (AMD EPYC)."]}}